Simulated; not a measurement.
{"formula": "Ba2CaPdO6", "space_group": "Fm-3m", "property": "magnetic ground state among collinear orders", "method": {"name": "r²SCAN", "program": "dft", "known_error": "On oxides and halides that come out as metals without a U in our tests, it told rightly whether a magnet has a net moment or is an antiferromagnet in 25 of 44, and gave moments to 32 of 38 that have no magnetic order. Its competing phases and elements may have used any of our builds. Put on one zero, their energies agreed within 0.13 meV per atom in nine of ten, but about one magnetic run in fifty ended in another state."}, "notes": ["The moments are spins alone, and a site's is that within a sphere whose radius is about 0.4 of its atom's shortest bond.", "Without a U, r²SCAN can turn an insulating oxide or halide with moments into a metal.", "r²SCAN can give a metal moments that are too large, or that the real one lacks, and can choose the wrong order."], "caution": "Some of these results are doubtful; see the notes after them.", "structure": {"cell": {"a": 8.362}, "sites": [["Ba", "8c", 0.25, 0.25, 0.25], ["Ca", "4a", 0, 0, 0], ["Pd", "4b", 0.5, 0.5, 0.5], ["O", "24e", 0.2674, 0, 0]], "relaxed_in": "r²SCAN", "starting_structure": "a calculated one from the Alexandria database"}, "values": {"magnetic_order": "ferromagnetic", "kind_of_order_is_decided_in_this_method": true, "net_moment_μB_per_formula_unit": 2.0, "magnetisation_T": 0.16, "site_moments_μB": {"Pd": 0.51, "O": 0.21}, "spin_polarisation_at_fermi_level_percent": -100, "whole_band_gap_of_the_insulating_spin_eV": 2.75, "list_of_orders": [{"order": "parallel spins", "energy_meV_per_magnetic_atom": 0}, {"order": "spins opposed in 1/4 of the Pd–Pd pairs at 5.91 Å", "energy_meV_per_magnetic_atom": 35}, {"order": "spins opposed in half of the Pd–Pd pairs at 5.91 Å", "energy_meV_per_magnetic_atom": 70}, {"order": "spins opposed in 2/3 of the Pd–Pd pairs at 5.91 Å", "energy_meV_per_magnetic_atom": 97}]}, "ground_state": {"method": "r²SCAN", "program": "dft", "energy_above_hull_meV_per_atom": 91}, "notes_on_the_results": {"notes": ["By their coarse meshes of k-points, the list's energies can be several meV off.", "The polarisation is averaged over about 0.1 eV, and is negative since it favours the minority spin.", "This is the lowest state found from nine collinear starts. The list's distances and energies, per Pd, are from rougher runs with fewer k-points, on the structure relaxed from parallel spins. With the two compared states relaxed and with the full k-points, the best other state of short period (spins opposed in half of the pairs at 5.91 Å) lies 69 meV per Pd higher. An order that turns over less often, as with two layers up and two down, or unevenly, as with one spin in four, lies closer to parallel spins, at +36 meV per Pd with the full k-points, but isn't counted as the best other state. The list leaves out the state without moments, which lies at +205.", "It is a half-metal, with its gap in the majority spin."]}}